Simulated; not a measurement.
{"formula": "Hf2NiPdSn2", "space_group": "Pm", "property": "band gap", "method": {"name": "HSE06, without phonons or spin–orbit coupling, but for the values that name the coupling", "program": "dft", "known_error": "In our tests on eight compounds of Cr, Fe, Co or Ni without moments, HSE06's gap was always wider than the measured one, by 0.5 to 2.3 eV, about as much as it lay above plain r²SCAN's."}, "notes": ["The change that spin–orbit coupling makes to the gap is from HSE06 made self-consistent with it.", "Coordinates of k are in the reciprocal axes of the conventional cell."], "structure": {"cell": {"a": 7.608, "b": 4.382, "c": 14.546, "beta": 99.85}, "sites": [["Hf", "1a", 0, 0, 0], ["Hf", "1a", 0.2426, 0, 0.7502], ["Hf", "1a", 0.4917, 0, 0.5021], ["Hf", "1a", 0.747, 0, 0.2444], ["Hf", "1b", 0.006, 0.5, 0.5039], ["Hf", "1b", 0.2469, 0.5, 0.2445], ["Hf", "1b", 0.5021, 0.5, 0.0035], ["Hf", "1b", 0.7597, 0.5, 0.7556], ["Ni", "1a", 0.1863, 0, 0.5651], ["Ni", "1a", 0.6878, 0, 0.0623], ["Ni", "1a", 0.9403, 0, 0.8155], ["Ni", "1b", 0.187, 0.5, 0.0616], ["Pd", "1a", 0.4339, 0, 0.31], ["Pd", "1b", 0.4375, 0.5, 0.8146], ["Pd", "1b", 0.6872, 0.5, 0.5658], ["Pd", "1b", 0.9368, 0.5, 0.3106], ["Sn", "1a", 0.1237, 0, 0.3796], ["Sn", "1a", 0.3716, 0, 0.1191], ["Sn", "1a", 0.6328, 0, 0.8787], ["Sn", "1a", 0.8809, 0, 0.6296], ["Sn", "1b", 0.1217, 0.5, 0.8787], ["Sn", "1b", 0.368, 0.5, 0.6256], ["Sn", "1b", 0.6248, 0.5, 0.3759], ["Sn", "1b", 0.8741, 0.5, 0.1196]], "relaxed_in": "r²SCAN", "starting_structure": "a calculated one from the Open Quantum Materials Database"}, "values": {"band_gap_eV": 0.29, "gap_type": "indirect", "valence_top_at": "Γ", "conduction_bottom_at": "zone-boundary point k = (0.5, 0.5, −0.5)", "least_direct_gap_eV": 0.41, "least_direct_gap_at": "Γ", "band_gap_with_spin_orbit_eV": 0.29, "least_direct_gap_with_spin_orbit_eV": 0.41}, "ground_state": {"method": "r²SCAN", "program": "dft", "energy_above_hull_meV_per_atom": 12, "band_gap_eV": 0.27, "band_gap_with_spin_orbit_eV": 0.27, "magnetic_order": "none"}, "run_times": {"this_property": ["HSE06 single point with band energies, 2 runs (24 atoms, 36 k-points): 2.2 min (bands at 2 k-points) and 3.9 min (bands at 5 k-points) on 32 vCPUs (Intel Xeon).", "HSE06 single point with band energies (24 atoms, 8 k-points, bands at 1 k-point): 61 s on 16 vCPUs (Intel Xeon).", "HSE06+SOC single point with band energies (24 atoms, 8 k-points, bands at 1 k-point): 26 min on 8 vCPUs (Intel Xeon).", "Together these used 6.9 vCPU-hours."]}}